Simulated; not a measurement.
{"formula": "SrGe2O5", "space_group": "P-1", "property": "Seebeck coefficient against doping and temperature", "of": {"carriers": "holes"}, "method": {"name": "Boltzmann equation at a constant relaxation time, on r²SCAN's bands with spin–orbit coupling", "program": "The DFT code and BoltzTraP2 26.3.1", "known_error": "In our only tests with gaps over 1 eV in r²SCAN, on three oxides and TiCoSb, whose gaps reach 2.2 eV, it fell short of all 14 measured coefficients, typically by a third."}, "notes": ["BoltzTraP2 interpolated the bands from 321 k-points that symmetry leaves distinct, and misses further points near the edges by about 1 meV.", "Each mass is that of one parabolic band with as many holes and the same conductivity or Seebeck coefficient.", "The values without an axis are for grains of all orientations side by side. In so low a symmetry the axes are the conductivity's principal ones, which are found anew at each doping and temperature.", "While one sign of carrier conducts, the coefficient depends on how the relaxation time changes with energy, and not on its length. The second set of values has scattering in proportion to the density of states, which in doped crystals missed measurements by more, nearly always falling short, and sometimes had the wrong sign.", "Doping only moves the Fermi level in the static crystal's bands, which is crude at 10²¹ per cm³. Phonon drag and polarons are left out, and whether the crystal can be so doped or so heated isn't calculated.", "The remaining notes are on the crystal's structure and ground state.", "The gap in r²SCAN is typically 20 to 30% too narrow, by our tests."], "caution": "Some of these results are doubtful; see the notes after them.", "values": {"net_doping_per_cm3": [1e+18, 1e+19, 1e+20, 1e+21], "seebeck_coefficient_microvolt_per_K": {"300 K": [722, 524, 327, 137], "600 K": [780, 582, 383, 185], "900 K": [806, 608, 409, 209]}, "seebeck_coefficient_with_scattering_by_density_of_states_microvolt_per_K": {"300 K": [677, 479, 284, 111], "600 K": [759, 560, 363, 171], "900 K": [794, 595, 397, 200]}, "seebeck_coefficient_by_axis_microvolt_per_K": {"best conducting": {"300 K": [722, 524, 327, 137], "600 K": [778, 579, 381, 182], "900 K": [804, 606, 407, 207]}, "second": {"300 K": [722, 524, 326, 140], "600 K": [786, 588, 390, 193], "900 K": [812, 614, 415, 216]}, "third": {"300 K": [723, 524, 327, 132], "600 K": [768, 569, 370, 168], "900 K": [792, 594, 395, 194]}}, "conductivity_over_relaxation_time_1e18_per_ohm_m_s": {"300 K": [0.0081, 0.081, 0.8, 7.3], "600 K": [0.0063, 0.063, 0.63, 5.8], "900 K": [0.0051, 0.051, 0.5, 4.7]}, "conductivity_over_relaxation_time_by_axis_1e18_per_ohm_m_s": {"best conducting": {"300 K": [0.013, 0.13, 1.3, 12], "600 K": [0.01, 0.1, 1.0, 9.5], "900 K": [0.0083, 0.083, 0.82, 7.7]}, "second": {"300 K": [0.0083, 0.083, 0.82, 7.4], "600 K": [0.0067, 0.067, 0.66, 6.2], "900 K": [0.0055, 0.055, 0.55, 5.2]}, "third": {"300 K": [0.0025, 0.025, 0.25, 2.3], "600 K": [0.0019, 0.019, 0.19, 1.7], "900 K": [0.0014, 0.014, 0.14, 1.3]}}, "fermi_level_below_the_valence_band_top_eV": {"300 K": [-0.16, -0.1, -0.04, 0.04], "600 K": [-0.37, -0.25, -0.13, 0.01], "900 K": [-0.59, -0.41, -0.23, -0.04]}, "conductivity_mass_in_electron_masses": {"300 K": [3.5, 3.5, 3.5, 3.9], "600 K": [4.5, 4.5, 4.5, 4.8], "900 K": [5.5, 5.5, 5.6, 6.0]}, "seebeck_mass_in_electron_masses": {"300 K": [5.9, 5.9, 5.8, 5.4], "600 K": [4.6, 4.6, 4.6, 4.2], "900 K": [3.8, 3.8, 3.7, 3.5]}, "highest_power_factor_over_relaxation_time_1e10_W_per_m_K2_s": {"300 K": 14, "600 K": 20, "900 K": 21}, "doping_at_that_power_factor_per_cm3": {"300 K": 7e+20, "600 K": 1e+21, "900 K": 1e+21}, "seebeck_coefficient_at_that_power_factor_microvolt_per_K": {"300 K": 171, "600 K": 188, "900 K": 209}, "gap_of_these_bands_eV": 3.21}, "structure": {"cell": {"a": 5.565, "b": 5.632, "c": 6.936, "alpha": 105.64, "beta": 101.31, "gamma": 106.67}, "sites": [["Sr", "2i", 0.3459, 0.6777, 0.2216], ["Ge", "1a", 0, 0, 0], ["Ge", "1b", 0, 0, 0.5], ["Ge", "2i", 0.3018, 0.6818, 0.7314], ["O", "2i", 0.0385, 0.9141, 0.2362], ["O", "2i", 0.0797, 0.695, 0.8798], ["O", "2i", 0.2444, 0.3592, 0.5698], ["O", "2i", 0.2899, 0.8852, 0.5803], ["O", "2i", 0.3885, 0.2244, 0.0834]], "relaxed_in": "r²SCAN", "starting_structure": "a guess, made by putting other elements into another crystal's structure, and relaxing or resizing it with learned potentials"}, "ground_state": {"method": "r²SCAN", "program": "dft", "energy_above_hull_meV_per_atom": 10, "magnetic_order": "none"}, "notes_on_the_results": {"notes": ["The bands have a gap of 3.21 eV, against a gap of 3.21 eV without spin–orbit coupling.", "Within 0.3 eV of their top, the valence bands have maxima at a point near k = (0.14, 0.19, −0.17) (2 valleys) and at the zone-boundary point k = (0.5, 0, −0.5) (one valley, 0.24 eV lower). Here k is in the reciprocal axes of the conventional cell. Valleys with a barrier of under 15 meV between them count as one.", "The highest power factor is sought among the dopings of 10¹⁷ to 10²¹ per cm³ that give the coefficient the carriers' own sign, and leave the Fermi level within 0.5 eV of the gap. At 900 K it is still rising at one of those limits."]}, "run_times": {"this_property": ["r²SCAN+SOC single point with band energies, 3 runs (16 atoms, 48 k-points): from 24 s (bands at 123 k-points) to 42 s (bands at 167 k-points) on 16 vCPUs (AMD EPYC), summing to 92 s.", "BoltzTraP2, band interpolation and Boltzmann transport (16 atoms, 9 bands, 321 irreducible k-points): 9 s on 4 vCPUs (Intel Xeon).", "BoltzTraP2, band interpolation and search for valleys (16 atoms, 9 bands, 321 irreducible k-points): 5 s on 4 vCPUs (Intel Xeon).", "Together these used 25 vCPU-minutes."]}}